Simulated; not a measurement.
{"fragment": "CH3O", "formula": "CH3O", "covered_by": "I*, 7 in the cell, or 6.3 a nm²", "face": "Mo(321)", "about": "Part of a network of reactions for the thermal atomic layer deposition of Mo on itself. The slab was cut from the crystal at rev-vdW-DF2's lattice (a = 3.149 Å), and is 8.2 Å thick, with its lowest 45% of atoms held. It has narrow (110) terraces, between close-packed steps. In rev-vdW-DF2's tests of this slab with Cl, CO and an adatom, a finer k-mesh than the energies' moved an energy of adsorption by up to 0.02 eV (0.9%), a wider cell (where the site was the same) by 0.010 eV (0.5%), and more held layers by 0.007 eV (0.4%), where the percentages are of those energies' mean size.", "method": "Plane-wave PAW DFT in our DFT code. rev-vdW-DF2 made the structures and vibrations, from starts that learned potentials proposed, and r²SCAN+rVV10, optB88-vdW and RPBE are single points on those structures. optB88-vdW is close kin to rev-vdW-DF2, so their agreement shows little. RPBE has no dispersion, so it binds large fragments too weakly, to the slab and to each other. A star marks what is adsorbed. Energies are electronic, with no zero-point energy unless they say so. PET-MAD ran with D3 dispersion. The slab is Mo66, with its lowest 30 atoms held, in a cell of 1.11 nm² by 25 Å, with a dipole correction. Its k-mesh is 2×2 shifted for structures and 3×3 for energies, which are extrapolated from a Gaussian smearing of 0.2 eV. Each energy had a search for lower electronic states. rev-vdW-DF2's also tested for a magnet, and the other methods have spin only where it found one. In a bond or a structure the slab's atoms are marked (s) and the layer's (l), and z is from the slab's highest atom under the layer alone. Atoms count as bonded within 1.22 times the sum of their covalent radii plus 0.1 Å, and hollows of different stacking aren't told apart. Wavenumbers are with the slab held still, so by the reduced mass the stretch of a bond to one of its atoms is too low, by up to about half where that atom is much the lighter. The layer is held still too, so the stretch of a heavy atom's bond to one of its light atoms can be several times too low. The layer's copies are spectators, and whatever the equation names is added to them. Every structure has that same count, which stay whole on the slab but are arranged anew, and its energy is taken against the layer alone, as its own search arranged it, which needn't be the lowest way. What is added can squeeze the spectators into the rest of a small cell, which can cost more than on a wide face at this coverage. Only a metal atom that is added, bare or in a complex, may bond to spectators, and not if one of its ligands is their like. Any other bond to one counts as another species, and so as another step. Whether such a layer would form, or last at a process's temperature, isn't tested here.", "the_layer_alone_in_rev-vdW-DF2": {"copies_by_their_bonds": {"I to 3 Mo": 3, "I to 2 Mo": 3, "I to 5 Mo": 1}}, "known_errors": ["Against 9 binding energies of H, O and small molecules on Ru, Rh and Ir, derived from measurements, the mean absolute error was 0.33 eV (29% of the mean size) in rev-vdW-DF2, 0.49 (43%) in r²SCAN+rVV10, 0.33 (29%) in optB88-vdW and 0.29 (25%) in RPBE. In rev-vdW-DF2, all of them were too strong. RPBE's error is mostly that of NH₃ and two alkanes, which it binds too weakly or not at all. In rev-vdW-DF2, 7 differences between them of over 0.2 eV (0.61 on average) were 25% off, and 100% had the right sign. So rev-vdW-DF2 missed our pass mark (0.2 eV and 25%, with differences under 50% off and 85% right in sign). Trends between faces are barely tested. No measured case had a halogen, a precursor or a large ligand, or was on Mo or a compound.", "That check is of clean faces. Among spectators only two values were checked, water's binding among O on Ru and CO's barrier to burning among O on Rh (with 0.44 of a layer, against the measured 0.5), and the mean absolute error was 0.18 eV (20% of the mean size) in rev-vdW-DF2, 0.33 (37%) in r²SCAN+rVV10, 0.18 (21%) in optB88-vdW and 0.27 (30%) in RPBE. These are too few for a pass.", "A lower arrangement may exist. A fragment that is no step's reactant has seldom had such a start.", "Of 161 random states and tops on covered faces, a search twice as long from another seed found one lower by over 0.1 eV for 29 (18%), by 1.12 eV at most, and only a higher one for 25. It found one for 1 of the 2 that had none.", "In 14 random cases with no spin in the narrower cells, VASP's r²SCAN+rVV10 gave the saddles' heights over their two ends within 0.008 eV of this program's on average (1.0% of their mean size), and 0.04 eV at worst."], "search": "The learned potential PET-MAD relaxed 68 starts, and then 32 changes to the lowest. Some were set aside, as it bonded to a spectator (6 starts); it broke up (1 start). Another learned potential relaxed the lowest again. DFT relaxed 5 of the proposed structures.", "reaction": "CH4(g) + H2O(g) → CH3O* + 1.5 H2(g)", "its_energy_eV": {"covered": {"rev-vdW-DF2": -0.17, "r²SCAN+rVV10": -0.25, "optB88-vdW": -0.27, "RPBE": 0.76, "range": "1.03 eV, 284% of their mean size (0.10 eV without RPBE)", "signs": "differ, but only by RPBE's"}, "clean": {"rev-vdW-DF2": -0.82, "r²SCAN+rVV10": -0.89, "optB88-vdW": -0.92, "RPBE": -0.17}}, "rise_from_the_clean_face_eV": {"rev-vdW-DF2": 0.66, "r²SCAN+rVV10": 0.64, "optB88-vdW": 0.65, "RPBE": 0.93, "range": "0.29 eV, 40% of their mean size (0.02 eV without RPBE)", "signs": "agree"}, "in_rev-vdW-DF2": {"bonded": "O to 2 Mo", "bonded_on_the_clean_face": "O to 2 Mo", "bonds_to_the_slab_Å": {"O5–Mo(s)": [2.05, 2.06]}, "own_bonds_Å": {"C1–H2": 1.1, "C1–H3": 1.1, "C1–H4": 1.1, "C1–O5": 1.43}, "bader_charge_e": -0.58, "bader_charges_e": {"C1": 0.48, "H2": 0.02, "H3": 0.03, "H4": 0.02, "O5": -1.13}, "work_function_eV": {"the_layer_alone": 4.52, "with_it": 4.33}, "wavenumbers_cm-1": "106 147 179 244 355 437 1011 1114 1134 1412 1421 1425 2926 2999 3016", "to_the_nearest_spectators_Å": ["H2–I(l) 3.02", "H4–I(l) 3.30", "C1–I(l) 3.41"], "structure_Å": "C1 0.00 0.00 2.99; H2 1.03 -0.26 3.27; H3 -0.70 -0.63 3.55; H4 -0.19 1.06 3.22; O5 -0.18 -0.21 1.59; Mo(s) 0.64 -1.37 0.08; Mo(s) -1.39 0.49 0.10; I(l) 3.17 0.24 1.20; I(l) -0.22 3.61 1.13; I(l) -3.12 1.28 2.42"}, "run_times": ["a search for a fragment's layers with the learned potential PET-MAD (78 atoms): 1,413 s on 16 vCPUs (AMD EPYC).", "anneals by molecular dynamics, and relaxations with a learned potential, and not DFT (73 atoms): 92 s on one shared H100.", "relaxations with a learned potential, and not DFT, 2 runs (73 to 78 atoms): 1 to 2 s each on one shared H100.", "rev-vdW-DF2 relaxation of a slab in our DFT code, 9 runs (73 to 78 atoms): 95 to 430 s each on 16 vCPUs (AMD EPYC, Intel Xeon).", "rev-vdW-DF2 single point on a slab in our DFT code, with a search for lower electronic states, 3 runs (73 to 78 atoms): 36 to 488 s each on 16 vCPUs (AMD EPYC, Intel Xeon).", "a search for a fragment's poses with the learned potential PET-MAD (71 atoms): 129 s on 16 vCPUs (Intel Xeon).", "a search for a fragment's poses among spectators with the learned potential PET-MAD (78 atoms): 215 s on 16 vCPUs (AMD EPYC).", "r²SCAN+rVV10 single point on a slab in our DFT code, with a search for lower electronic states, 2 runs (73 to 78 atoms): 234 to 262 s each on 16 vCPUs (AMD EPYC).", "optB88-vdW single point on a slab in our DFT code, with a search for lower electronic states, 2 runs (73 to 78 atoms): 74 to 87 s each on 16 vCPUs (AMD EPYC).", "RPBE single point on a slab in our DFT code, with a search for lower electronic states, 2 runs (73 to 78 atoms): 60 to 101 s each on 16 vCPUs (AMD EPYC, Intel Xeon).", "rev-vdW-DF2 force constants of an adsorbate by finite differences in our DFT code (78 atoms): 448 s on 16 vCPUs (AMD EPYC)."]}